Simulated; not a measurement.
{"formula": "Ca3SiO5", "space_group": "P6_3mc", "property": "electronic permittivity and Born charges", "method": {"name": "HSE06 perturbation theory, with the ions held, on the structure from r²SCAN", "program": "dft", "known_error": "In our tests of HSE06 on 19 crystals without moments, the electronic permittivity was typically 2% from the measured one, and at worst 35% too low."}, "notes": ["The indices and the reflectance, at normal incidence, hold well below the gap and above the vibrations, and the polarisability is by Clausius and Mossotti's relation.", "Tensors have x along a and y in the plane of a and b, and a Born tensor is that of the atom at its site's listed position, with a row for each direction of the field. An element's sites are numbered in the structure's order.", "The structure's stability wasn't tested in HSE06.", "The remaining notes are on the crystal's structure and ground state.", "The gap in r²SCAN is typically 20 to 30% too narrow, by our tests."], "structure": {"cell": {"a": 7.193, "c": 5.464}, "sites": [["Ca", "6c", 0.1511, 0.8489, 0], ["Si", "2b", "1/3", "2/3", 0.464], ["O", "2a", 0, 0, 0.2573], ["O", "2b", "1/3", "2/3", 0.161], ["O", "6c", 0.2095, 0.7905, 0.5631]], "relaxed_in": "r²SCAN", "starting_structure": "a calculated one from the Materials Project"}, "values": {"electronic_permittivity": 2.88, "refractive_index": 1.7, "principal_refractive_indices": [1.698, 1.698, 1.698], "birefringence": 0.0, "reflectance_below_the_gap": 0.067, "electronic_polarisability_Å3_per_formula_unit": 11.3, "electronic_permittivity_tensor": [[2.88, 0, 0], [0, 2.88, 0], [0, 0, 2.88]], "born_charges_e": [{"site": "Ca", "mean": 2.31, "tensor": [[2.39, -0.15, 0.03], [-0.15, 2.22, -0.02], [0.07, -0.04, 2.3]]}, {"site": "Si", "mean": 3.04, "tensor": [[3.16, 0, 0], [0, 3.16, 0], [0, 0, 2.81]]}, {"site": "O1", "mean": -2.19, "tensor": [[-2.1, 0, 0], [0, -2.1, 0], [0, 0, -2.36]]}, {"site": "O2", "mean": -1.95, "tensor": [[-1.78, 0, 0], [0, -1.78, 0], [0, 0, -2.31]]}, {"site": "O3", "mean": -1.94, "tensor": [[-2.35, 0.48, 0.28], [0.48, -1.79, -0.16], [0.25, -0.14, -1.69]]}]}, "measured": ["Measured on Ca3SiO5 (alite): refractive index 1.718 (at 589 nm).", "Measured on Ca3SiO5 (hatrurite, R3m): size of the birefringence 0.006 (at 589 nm, approximate value, natural mineral).", "Measured on Ca3SiO5 (phase not stated): size of the birefringence 0.009."], "ground_state": {"method": "r²SCAN", "program": "dft", "energy_above_hull_meV_per_atom": 28, "magnetic_order": "none"}, "notes_on_the_results": {"notes": ["The remaining notes are on the crystal's structure and ground state.", "Another structure of this formula, one from the Materials Project in space group P-1, lies 12 meV per atom below the crystal."]}, "run_times": {"this_property": ["HSE06 single point (18 atoms, 12 k-points): 11 s on 16 vCPUs (AMD EPYC).", "HSE06 DFPT permittivity and Born charges with their ground state (18 atoms, 12 k-points, further k-points of its own for the field's response): 45 s on 16 vCPUs (AMD EPYC).", "Together these used 15 vCPU-minutes."]}}